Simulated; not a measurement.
{"fragment": "HCO", "formula": "CHO", "face": "NiSi(111)", "about": "Part of a network of reactions for the thermal atomic layer deposition of NiSi on itself. The slab was cut from the crystal at rev-vdW-DF2's lattice (a = 5.156, b = 3.364, c = 5.600 Å), and is 8.2 Å thick, with its lowest 57% of atoms held and Ni and Si outermost. In rev-vdW-DF2 it had the lowest surface energy, by only 1 to 3%, of 39 endings of 9 low-index faces that aren't polar, each in its smallest cell, at chemical potentials midway between those of the film's equilibria with its two neighbouring solids. In rev-vdW-DF2's tests of this slab with Cl, CO and an adatom, a finer k-mesh than the energies' moved an energy of adsorption by up to 0.01 eV (0.8%), a wider cell (where the site was the same) by 0.009 eV (0.7%), and more held layers by 0.03 eV (2.3%), where the percentages are of those energies' mean size.", "method": "Plane-wave PAW DFT. rev-vdW-DF2 made the structures and vibrations, from starts that learned potentials proposed, and r²SCAN+rVV10, optB88-vdW and RPBE are single points on those structures. optB88-vdW is close kin to rev-vdW-DF2, so their agreement shows little, and RPBE has no dispersion, so it binds large fragments too weakly. A star marks what is adsorbed. Each fragment is alone in its cell on a clean face, where a film that grows is crowded and rough. Energies are electronic, with no zero-point energy unless they say so. The slab is Ni42Si48, with its lowest 51 atoms held, in a cell of 1.16 nm² by 22.5 Å, with a dipole correction. Its k-mesh is 2×2 shifted for structures and 3×3 shifted for energies, which are extrapolated from a Gaussian smearing of 0.2 eV. Each energy had a search for lower electronic states. rev-vdW-DF2's also tested for a magnet, and the other methods have spin only where it found one. Free molecules and solids were relaxed in rev-vdW-DF2 too, in cells and meshes of their own, and each method has one cutoff for them and the slab. Atoms count as bonded within 1.22 times the sum of their covalent radii plus 0.1 Å, and hollows of different stacking aren't told apart. Wavenumbers are with the slab held still, so by the reduced mass the stretch of a bond to one of its atoms is too low, by up to about half where that atom is much the lighter.", "search": "The learned potential PET-MAD relaxed 40 starts, which were made by docking it at random sites. It then tried 16 changes to the lowest. Another learned potential relaxed 96 more starts. DFT relaxed 3 of the proposed structures.", "known_errors": ["Against 9 binding energies of H, O and small molecules on Ru, Rh and Ir, derived from measurements, the mean absolute error was 0.33 eV (29% of the mean size) in rev-vdW-DF2, 0.49 (43%) in r²SCAN+rVV10, 0.33 (29%) in optB88-vdW and 0.29 (25%) in RPBE. In rev-vdW-DF2, all of them were too strong. RPBE's error is mostly that of NH₃ and two alkanes, which it binds too weakly or not at all. In rev-vdW-DF2, 7 differences between them of over 0.2 eV (0.61 on average) were 25% off, and 100% had the right sign. So rev-vdW-DF2 missed our pass mark (0.2 eV and 25%, with differences under 50% off and 85% right in sign). Trends between faces are barely tested. No measured case had a halogen, a precursor or a large ligand, or was on Mo or a compound.", "A random 75 early fragments were searched again, about three times as hard and from another seed. In rev-vdW-DF2 that found a state over 0.1 eV lower (3% of a mean formation energy) in 6 of them, by at most 0.8 eV. The larger ones among them had had about 50 to 65 starts on PET-MAD, where later ones have 112."], "first_starts_that_became_something_else_on_PET-MAD": {"CO* + H*": 4}, "formation_energy_eV": {"reaction": "CH4(g) + H2O(g) → HCO* + 2.5 H2(g)", "rev-vdW-DF2": 0.62, "r²SCAN+rVV10": 0.62, "optB88-vdW": 0.55, "RPBE": 1.27, "range": "0.72 eV, 94% of their mean size (0.07 eV without RPBE)", "signs": "agree"}, "in_rev-vdW-DF2": {"bonded": "C to 2 Si; O to 1 Si", "bonds_to_the_slab_Å": {"C1–Si(s)": [1.94, 1.99], "O3–Si(s)": [1.7]}, "own_bonds_Å": {"C1–H2": 1.1, "C1–O3": 1.44}, "bader_charge_e": -1.92, "bader_charges_e": {"C1": -0.72, "H2": 0.07, "O3": -1.27}, "work_function_eV": {"clean": 4.92, "with_it": 4.91}, "largest_move_of_a_slab_atom_Å": 0.26, "poses_and_their_eV_above_it_on_the_structures_mesh": [["C to 2 Si; O to 1 Si", 0.0], ["C to 1 Ni and 1 Si; O to 2 Si", 0.29], ["C to 2 Si; O to 1 Si", 0.37]], "structure_Å": "C1 0.00 0.00 1.06; H2 -0.49 -0.28 2.00; O3 1.12 0.86 1.35; Si(s) -1.16 0.77 -0.29; Si(s) 0.62 -1.42 -0.18; Si(s) 1.99 1.31 -0.03"}, "run_times": ["a search for a fragment's poses with the learned potential PET-MAD (93 atoms): 200 s on 16 vCPUs (AMD EPYC).", "relaxations with a learned potential, and not DFT (93 atoms): 8 s on one shared H100.", "rev-vdW-DF2 relaxation of a slab, 4 runs (90 to 93 atoms): 40 to 118 s each on 16 vCPUs (AMD EPYC).", "rev-vdW-DF2 single point on a slab, with a search for lower electronic states, 3 runs (90 to 93 atoms): 17 to 397 s each on 16 vCPUs (AMD EPYC).", "r²SCAN+rVV10 single point on a slab, with a search for lower electronic states, 2 runs (90 to 93 atoms): 106 to 172 s each on 16 vCPUs (AMD EPYC).", "optB88-vdW single point on a slab, with a search for lower electronic states, 2 runs (90 to 93 atoms): 37 to 56 s each on 16 vCPUs (AMD EPYC).", "RPBE single point on a slab, with a search for lower electronic states, 2 runs (90 to 93 atoms): 27 to 47 s each on 16 vCPUs (AMD EPYC).", "rev-vdW-DF2 force constants of an adsorbate by finite differences in the DFT code (93 atoms): 339 s on 16 vCPUs (AMD EPYC)."]}